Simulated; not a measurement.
{"formula": "KHg(CN)2Cl·H2O", "space_group": "Pnma", "property": "relaxed structure and formation energy", "method": {"name": "r²SCAN+rVV10", "program": "dft", "known_error": "On molecular and organic crystals with hydrogen in our tests, none with a Hubbard U, it put 14 formation energies 0.1 eV per atom below their measured enthalpies, and made volumes 5% too small, on average. Its competing phases and elements may have used any of our builds. Put on one zero, their energies agreed within 0.13 meV per atom in nine of ten, but about one magnetic run in fifty ended in another state."}, "notes": ["A learned potential took the relaxation's first steps, and DFT finished it. No distortion of lower symmetry was looked for, except any that an order of spins or orbitals brings, so the crystal may be unstable against one.", "The values with spin–orbit coupling rest on a further run, with no atom moved. All the others leave it out.", "The hull is built from a list of measured and predicted phases of these elements, in the same method. Most of those were relaxed by a learned potential and then loosely by DFT, which in a few left the potential's cell as it was.", "The formation energy leaves out zero-point energy, which matters with so much hydrogen.", "A label such as C1 counts that element's sites, in the structure's order.", "Our list of phases has no other structure of this formula, so none was compared.", "The gap in r²SCAN+rVV10 is typically 20 to 30% too narrow, by our tests.", "With spin–orbit coupling a gap in r²SCAN+rVV10 is usually too narrow, so it needn't be nearer the real one than the gap without."], "structure": {"cell": {"a": 8.884, "b": 4.156, "c": 18.402}, "sites": [["K", "4c", 0.2162, 0.25, 0.0192], ["Hg", "4c", 0.0199, 0.25, 0.746], ["C", "4c", 0.0468, 0.25, 0.6357], ["C", "4c", 0.4888, 0.25, 0.6441], ["O", "4c", 0.2249, 0.25, 0.4286], ["N", "4c", 0.0635, 0.25, 0.5733], ["N", "4c", 0.4675, 0.25, 0.582], ["H", "4c", 0.1172, 0.25, 0.4349], ["H", "4c", 0.239, 0.25, 0.376], ["Cl", "4c", 0.2343, 0.25, 0.2573]], "relaxed_in": "r²SCAN+rVV10", "before_relaxation": {"source": "a calculated one from the Materials Cloud three-dimensional crystals database, as copied in the data set Massive Atomic Diversity", "space_group": "Pnma", "cell": {"a": 9.013, "b": 4.117, "c": 18.653}, "sites": [["K", "4c", 0.2111, 0.25, 0.0154], ["Hg", "4c", 0.027, 0.25, 0.7474], ["C", "4c", 0.0573, 0.25, 0.6399], ["C", "4c", 0.4879, 0.25, 0.6458], ["O", "4c", 0.2161, 0.25, 0.4289], ["N", "4c", 0.0761, 0.25, 0.578], ["N", "4c", 0.4646, 0.25, 0.5843], ["H", "4c", 0.1089, 0.25, 0.4361], ["H", "4c", 0.2281, 0.25, 0.3758], ["Cl", "4c", 0.2319, 0.25, 0.2639]]}}, "values": {"formation_energy_eV_per_atom": -0.508, "energy_above_hull_meV_per_atom": 298, "cohesive_energy_eV_per_atom": 4.06, "band_gap_eV": 3.35, "gap_is_direct": false, "least_direct_gap_eV": 3.48, "density_g_per_cm3": 3.37, "volume_Å3_per_atom": 16.99, "magnetic_order": "none", "formation_energy_with_spin_orbit_eV_per_atom": -0.511, "band_gap_with_spin_orbit_eV": 3.24, "least_direct_gap_with_spin_orbit_eV": 3.37, "dimensions_of_bonding": 3, "is_polar": false, "nearest_neighbours_Å": {"O–H": 0.96, "C–N": 1.16, "Hg–C": 2.04, "H–Cl": 2.19, "K–O": 2.72}, "neighbours": {"K": "2 O at 2.72 Å and 6 N (5 at 2.88 to 3.02 and 1 at 3.52 Å)", "Hg": "2 C at 2.04 Å (179° apart) and 4 Cl (2 at 3.02 and 2 at 3.07 Å)", "C1 and C2": "1 N at 1.16 Å and 1 Hg at 2.04 Å (N–C–Hg 178 to 179°)", "O": "2 H at 0.96 and 0.98 Å (104° apart) and 2 K at 2.72 Å (K–O–K 100°)", "N1": "1 C at 1.16 Å and 3 K (2 at 3.02 and 1 at 3.52 Å)", "N2": "1 C at 1.16 Å and 3 K (2 at 2.88 and 1 at 2.89 Å)", "H1": "1 O at 0.96 Å, facing 2 N at 2.63 Å (O–H···N 127°)", "H2": "1 O at 0.98 Å, facing 1 Cl at 2.19 Å (O–H···Cl 172°)", "Cl": "1 H at 2.19 Å (bonded to another atom) and 4 Hg (2 at 3.02 and 2 at 3.07 Å)"}, "shortest_distances_of_other_pairs_Å": {"Hg–N": 3.2, "K–C": 3.59}, "lowest_mixture_of_other_formulas": [{"formula": "NH4HCO3", "space_group": "Pccn", "share_of_atoms": 0.25, "formation_energy_eV_per_atom": -0.965, "structure_is_from": "the Materials Project"}, {"formula": "KCl", "space_group": "Fm-3m", "share_of_atoms": 0.2, "formation_energy_eV_per_atom": -2.288, "structure_is_from": "the Materials Project"}, {"formula": "C", "share_of_atoms": 0.163}, {"formula": "N2", "space_group": "P4_2/mnm", "share_of_atoms": 0.15, "formation_energy_eV_per_atom": -0.047, "structure_is_from": "the Materials Project"}, {"formula": "NH4CH2O2N", "space_group": "Ibam", "share_of_atoms": 0.138, "formation_energy_eV_per_atom": -0.731, "structure_is_from": "the Materials Project"}, {"formula": "Hg", "share_of_atoms": 0.1}], "energy_above_that_mixture_meV_per_atom": 298}, "measured": ["Measured: density 3.15 g/cm³."], "notes_on_the_results": {"notes": ["Through its 4 Cl, Hg shares edges with 4 Hg, and corners with 4 Hg (Hg–Cl–Hg 175°). That count leaves out K, C, O and N.", "The formation energy is relative to bcc K, solid Hg, graphite, O₂ molecules, N₂ molecules, H₂ molecules and Cl₂ molecules.", "No moments survive from a start with parallel spins.", "The band gap is indirect, from Γ to the zone-boundary point k = (0, 0.5, 0.5). The least direct gap lies at the zone-boundary point k = (0, 0.5, 0.5). Here k is in the reciprocal axes of the conventional cell."]}, "run_times": {"relaxation_and_ground_state": ["The learned potential PET-MAD, first guess at the structure, which DFT may not use (40 atoms): 17 s on 4 vCPUs (AMD EPYC).", "r²SCAN+rVV10 single point (40 atoms, 18 k-points, spin-polarised): 14 s on 16 vCPUs (AMD EPYC).", "r²SCAN+rVV10 single point (40 atoms, 12 k-points): 15 s on 4 vCPUs (AMD EPYC).", "r²SCAN+rVV10 relaxation, 2 runs (40 atoms): 20 s (72 k-points, 2 steps) and 31 s (18 k-points, 10 steps) on 16 vCPUs (AMD EPYC).", "r²SCAN+rVV10 single point with band energies, 2 runs (40 atoms, 18 k-points): 13 s (bands at 23 k-points) and 14 s (bands at 32 k-points) on 16 vCPUs (AMD EPYC).", "r²SCAN+rVV10+SOC single point with band energies, 2 runs (40 atoms, 12 k-points): 26 s (with a search for the band edges over many further k-points) and 29 s (bands at 12 k-points) on 16 vCPUs.", "Together these used 41 vCPU-minutes."]}}